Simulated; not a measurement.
{"formula": "Ra3Ti3O8", "space_group": "P-1", "property": "orbital make-up of the electronic states", "method": {"name": "r²SCAN+U (U = 1.4 eV on Ti), with Löwdin's projections of the states", "program": "our DFT code", "known_error": "In our tests on eleven compounds of Cr to Ni, VASP's U, which acts on other orbitals than our DFT code's, gave the d states 1 to 9 points more of the valence edge, in one made the lowest empty state another band's, and moved the d states' centre up by up to 0.4 eV and the anion's p down by up to 0.6 in the five where those were compared, while another choice of orbitals often changes a share by 10 to 60% of itself."}, "notes": ["Our DFT code projects the states on free atoms' orbitals, made orthogonal by Löwdin's method, and our own script averages over energy, so counts and shares are approximate.", "A shell's centre is the mean energy of the middle 80% of its filled states, over all its element's atoms, and its marks are the means around their 10% and 90% points. Its count includes its share of the bonds, so a formally empty shell has one too.", "What a shell has below the lowest energy that is counted, as in the 2s bands of N, O and F, is left out, so its count can be short.", "Energies are from the valence-band top, and states are counted down to −12 eV. A shell may have gaps between its marks, so its centre is a mean and needn't be a level. Weight in a distant band can pull a mark far out, and the centre too.", "The U lowers the filled states of the shell that it acts on and raises the empty ones, so these figures depend on its size.", "The shares of the highest filled and the lowest empty state are means over any states that are degenerate with them. Those within 0.3 eV can differ, since a flatter band nearby can outweigh that state.", "The rest of the states lies in shells that aren't named, such as most elements' outer s, or in no orbital, as between the atoms. Most metals' empty p shells aren't projected on, so their neighbours' counts and shares take in part of that weight.", "The empty d shell of Ra is projected on for the shares, and not for the counts.", "The d shell of Ra is wide enough to take in part of the neighbours' states, so its weight in the filled states can be too high.", "The values leave out spin–orbit coupling.", "The remaining notes are on the crystal's structure and ground state.", "Nearly all the compounds of Ra from which the hull is built are copies of like elements' compounds, so a missing competing phase is likelier than usual.", "r²SCAN+U can choose the wrong magnetic order, or give one to a crystal that really has none.", "A U can give moments to a compound with one d electron that really has none, as it does the metal SrVO₃, and VO₂, whose ions really pair.", "With a U, an order of the d orbitals can distort a crystal far more than it really does."], "caution": "The crystal's structure or ground state is in some doubt; see the notes after the results.", "values": {"filled_shells": {"Ti 3d": {"electrons_per_atom": 2.1, "centre_eV": -4.64, "lower_mark_eV": -6.3, "upper_mark_eV": -0.8}, "O 2p": {"electrons_per_atom": 5.1, "centre_eV": -4.61, "lower_mark_eV": -6.2, "upper_mark_eV": -3.2}}, "shares_within_0.3_eV_of_the_valence_band_top_percent": {"Ra 6d": 33, "Ti 3d": 29, "O 2p": 17, "the rest": 20}, "shares_within_0.3_eV_of_the_conduction_band_bottom_percent": {"Ti 3d": 91, "O 2p": 4, "Ra 6d": 3, "the rest": 2}, "shares_of_the_highest_filled_state_percent": {"Ra 6d": 32, "Ti 3d": 27, "O 2p": 20, "the rest": 21}, "shares_of_the_lowest_empty_state_percent": {"Ti 3d": 94, "Ra 6d": 3, "O 2p": 2, "the rest": 1}}, "structure": {"cell": {"a": 5.703, "b": 5.847, "c": 7.112, "alpha": 87.03, "beta": 89.11, "gamma": 61.46}, "sites": [["Ra", "1a", 0, 0, 0], ["Ra", "2i", 0.3375, 0.3263, 0.6712], ["Ti", "1b", 0, 0, 0.5], ["Ti", "2i", 0.3175, 0.3681, 0.1868], ["O", "1c", 0, 0.5, 0], ["O", "1e", 0.5, 0.5, 0], ["O", "2i", 0.1639, 0.1665, 0.3291], ["O", "2i", 0.1679, 0.6598, 0.3315], ["O", "2i", 0.3541, 0.8277, 0.6787]], "relaxed_in": "r²SCAN+U (U = 1.4 eV on Ti)", "starting_structure": "a guess, made by putting other elements into another crystal's structure, with its cell estimated from like compounds, by learned potentials and a fit to DFT's volumes"}, "ground_state": {"method": "r²SCAN+U", "program": "our DFT code", "energy_above_hull_meV_per_atom": 35, "magnetic_order": "antiferromagnetic"}, "notes_on_the_results": {"notes": ["The remaining notes are on the crystal's structure and ground state.", "The crystal's relaxation began in space group C2/m with 14 atoms in the primitive cell, and didn't keep that symmetry.", "The lowest calculated mixture of competing phases rests on the fitted energy of Ti, with which that metal's compounds are usually off by 0.1 eV for each of its atoms, and seldom by over 0.3. Alloys and other metal-rich compounds of Ti are left out in r²SCAN+U, and one of them might lower the mixture.", "Against the structure on which the magnetic orders were first compared, the lowest one's relaxation strains the crystal by up to 1.2% and shifts atoms by up to 0.07 Å.", "The electrons with a U may settle in several states, and this is the lowest that a search found in this cell."]}, "run_times": {"this_property": ["Our DFT code, r²SCAN+U single point with density of states, 2 runs (28 atoms, 96 k-points, 490-point k-mesh for the density of states, spin-polarised): 8.5 min each on 16 vCPUs (Intel Xeon).", "Of these, the runs added for the analysis of the shells (methods run: r²SCAN+U) used 2.3 vCPU-hours.", "Of these, the runs added for the analysis of the band edges (methods run: r²SCAN+U) used 2.3 vCPU-hours.", "A calculation may also rest on runs that weren't added for it."]}}